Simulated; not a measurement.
{"formula": "CdGeO3", "space_group": "R-3", "property": "electric field gradients and quadrupole couplings", "method": {"name": "r²SCAN", "program": "dft", "known_error": "In our tests on 74 crystals, 83 quadrupole couplings of various elements lay typically 10% from the measured ones, and within 25% four times in five, though small ones can be far off."}, "notes": ["The gradients are for atoms at rest. Vzz is the tensor's principal value of largest size. A coupling is the size of eQVzz/h, for the isotope's tabulated quadrupole moment Q (Stone, IAEA, INDC(NDS)-0833, 2021).", "The remaining notes are on the crystal's structure and ground state.", "The measured crystal that matches it was made under high pressure, and may be only metastable at normal pressure.", "A real form can lie above another if it is made at high pressure or temperature. DFT can also misrank two forms, as r²SCAN puts rutile above anatase, and hcp Co above bcc.", "The gap of an oxide of Zn, Cd, In or tetravalent Sn in r²SCAN is often half the real one."], "caution": "The crystal's structure or ground state is in some doubt; see the notes after the results.", "structure": {"cell": {"a": 5.111, "c": 15.016}, "sites": [["Cd", "6c", 0, 0, 0.1336], ["Ge", "6c", 0, 0, 0.3405], ["O", "18f", 0.0103, 0.3933, 0.929]], "relaxed_in": "r²SCAN", "starting_structure": "a measured one from the Crystallography Open Database"}, "values": {"sites": {"Cd": {"Vzz_1e21_V_per_m2": 3.4, "asymmetry": 0.0}, "Ge": {"Vzz_1e21_V_per_m2": 1.17, "asymmetry": 0.0, "isotope": "73Ge", "quadrupole_coupling_size_MHz": 5.55, "highest_NQR_line_MHz": 0.925}, "O": {"Vzz_1e21_V_per_m2": -7.03, "asymmetry": 0.57, "Vzz_axis": "at 87° to its shortest bond (to Ge)", "isotope": "17O", "quadrupole_coupling_size_MHz": 4.35, "highest_NQR_line_MHz": 1.24}}}, "ground_state": {"method": "r²SCAN", "program": "dft", "energy_above_hull_meV_per_atom": 12, "magnetic_order": "none"}, "notes_on_the_results": {"notes": ["By Löwdin's projections, O's p orbital along the axis of Vzz holds 1.84 electrons, and the two across it 1.65 each on average. These counts move charge from anions to cations, so they compare only between sites with like neighbours, and to about 0.03 electron. In our tests an imbalance of under 0.2 electron followed the gradient poorly.", "The remaining notes are on the crystal's structure and ground state.", "Another structure of this formula, one from the Materials Project in space group I4_1/a, lies 7 meV per atom below the crystal."]}, "run_times": {"this_property": ["r²SCAN single point with electric field gradients (10 atoms, 432 k-points): 12 s on 4 vCPUs (AMD EPYC).", "r²SCAN single point (10 atoms, 432 k-points): 18 s on 4 vCPUs (AMD EPYC).", "Together these used 2.0 vCPU-minutes."]}}